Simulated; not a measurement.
{"formula": "C2H9N4NaO3S", "space_group": "P-1", "property": "dielectric response", "method": {"name": "r²SCAN perturbation theory for the field, and r²SCAN+rVV10 finite displacements for the vibrations, at 0 K", "program": "dft"}, "notes": ["Harmonic stretches of bonds to H lie several per cent above the real ones.", "Any group that turns in the real crystal, and would add to the static permittivity, is held here in one orientation.", "The indices and the reflectance, at normal incidence, hold well below the gap and above the vibrations, and the polarisability is by Clausius and Mossotti's relation. A single permittivity is a mean over directions, and the single index and the reflectance follow from the mean electronic permittivity. The principal indices are listed lowest first, and the birefringence is their spread.", "Tensors have x along a and y in the plane of a and b, and a Born tensor is that of the atom at its site's listed position, with a row for each direction of the field. An element's sites are numbered in the structure's order.", "The listed frequencies are harmonic, at Γ and transverse, with each degenerate set given once. Stability away from Γ wasn't calculated.", "The remaining notes are on the crystal's structure and ground state.", "The gap in r²SCAN+rVV10 is typically 20 to 30% too narrow, by our tests."], "structure": {"cell": {"a": 6.281, "b": 6.847, "c": 9.462, "alpha": 104.78, "beta": 95.85, "gamma": 97.24}, "sites": [["Na", "2i", 0.2335, 0.3918, 0.0243], ["C", "2i", 0.2591, 0.6594, 0.5324], ["C", "2i", 0.3096, 0.0354, 0.6666], ["O", "2i", 0.1056, 0.2652, 0.2092], ["O", "2i", 0.1254, 0.7196, 0.114], ["O", "2i", 0.4021, 0.5498, 0.857], ["N", "2i", 0.218, 0.9423, 0.4253], ["N", "2i", 0.2388, 0.139, 0.4722], ["N", "2i", 0.2626, 0.8742, 0.5442], ["N", "2i", 0.2952, 0.203, 0.6191], ["H", "2i", -0.0311, 0.1713, 0.1764], ["H", "2i", 0.1314, 0.7794, 0.2198], ["H", "2i", 0.1419, 0.6101, 0.5987], ["H", "2i", 0.1698, 0.2273, 0.2945], ["H", "2i", 0.2143, 0.5755, 0.4167], ["H", "2i", 0.2494, 0.8015, 0.0922], ["H", "2i", 0.3617, 0.4444, 0.7622], ["H", "2i", 0.3825, 0.6801, 0.8378], ["H", "2i", 0.4198, 0.6354, 0.573], ["S", "2i", 0.371, 0.0199, 0.8425]], "relaxed_in": "r²SCAN+rVV10", "starting_structure": "a measured one from the Crystallography Open Database"}, "values": {"static_permittivity": 4.2, "electronic_permittivity": 2.54, "ionic_permittivity": 1.66, "refractive_index": 1.6, "principal_refractive_indices": [1.489, 1.599, 1.691], "birefringence": 0.201, "reflectance_below_the_gap": 0.053, "electronic_polarisability_Å3_per_formula_unit": 15.7, "static_permittivity_tensor": [[3.98, -0.18, 0.15], [-0.18, 3.88, 0.24], [0.15, 0.24, 4.74]], "electronic_permittivity_tensor": [[2.24, -0.02, 0.11], [-0.02, 2.59, -0.09], [0.11, -0.09, 2.81]], "born_charges_e": [{"site": "Na", "mean": 1.16, "tensor": [[1.06, 0.01, -0.01], [0.01, 1.13, 0.02], [-0.04, 0.12, 1.28]]}, {"site": "C1", "mean": 0.24, "tensor": [[0.19, -0.05, 0.01], [-0.08, 0.5, 0.02], [-0.02, 0.15, 0.03]]}, {"site": "C2", "mean": 0.84, "tensor": [[0.12, -0.11, 0.2], [-0.09, 0.44, -0.53], [0.2, -0.68, 1.97]]}, {"site": "O1", "mean": -1.07, "tensor": [[-1.22, -0.09, -0.13], [-0.13, -0.9, 0.07], [-0.06, 0.08, -1.09]]}, {"site": "O2", "mean": -1.03, "tensor": [[-1.09, -0.09, 0.04], [-0.03, -0.79, 0], [-0.02, -0.14, -1.21]]}, {"site": "O3", "mean": -1.16, "tensor": [[-0.78, 0.06, 0.01], [0.04, -1.65, -0.4], [0, -0.22, -1.05]]}, {"site": "N1", "mean": -0.35, "tensor": [[-0.16, -0.06, 0], [-0.07, 0.04, -0.43], [-0.07, -0.35, -0.93]]}, {"site": "N2", "mean": -0.27, "tensor": [[-0.26, 0.05, -0.08], [0.09, -0.48, 0.49], [-0.04, 0.32, -0.07]]}, {"site": "N3", "mean": -0.35, "tensor": [[-0.03, 0.06, -0.1], [0.1, -0.49, 0.25], [-0.03, -0.23, -0.54]]}, {"site": "N4", "mean": -0.68, "tensor": [[-0.27, 0.11, -0.05], [0.01, -0.74, -0.18], [-0.12, 0.46, -1.02]]}, {"site": "H1", "mean": 0.5, "tensor": [[0.81, 0.25, 0.1], [0.28, 0.37, 0.05], [-0.02, -0.04, 0.31]]}, {"site": "H2", "mean": 0.56, "tensor": [[0.41, -0.02, -0.02], [-0.03, 0.3, 0.08], [-0.02, 0.15, 0.96]]}, {"site": "H3", "mean": 0.09, "tensor": [[0.09, 0.02, 0.05], [-0.06, 0.04, 0.06], [0.07, -0.03, 0.13]]}, {"site": "H4", "mean": 0.55, "tensor": [[0.45, -0.14, 0.17], [-0.13, 0.46, -0.29], [0.16, -0.21, 0.74]]}, {"site": "H5", "mean": 0.13, "tensor": [[0.15, 0.03, 0], [0.03, 0.16, 0], [0, 0.07, 0.06]]}, {"site": "H6", "mean": 0.51, "tensor": [[0.69, 0.17, 0.02], [0.13, 0.35, -0.04], [0.15, 0.05, 0.5]]}, {"site": "H7", "mean": 0.63, "tensor": [[0.29, 0, -0.03], [0.03, 0.95, 0.66], [0, 0.43, 0.66]]}, {"site": "H8", "mean": 0.55, "tensor": [[0.31, -0.13, 0.02], [-0.13, 1.01, -0.04], [0.02, -0.11, 0.32]]}, {"site": "H9", "mean": 0.06, "tensor": [[-0.01, -0.01, -0.09], [0.1, 0.06, 0], [-0.07, -0.07, 0.13]]}, {"site": "S", "mean": -0.9, "tensor": [[-0.73, -0.06, -0.11], [-0.06, -0.78, 0.2], [-0.1, 0.24, -1.18]]}], "infrared_active_frequencies_cm-1": [62, 84, 91, 110, 124, 134, 138, 159, 173, 186, 205, 213, 236, 249, 252, 261, 268, 286, 312, 418, 444, 466, 501, 535, 549, 611, 631, 668, 688, 705, 723, 732, 776, 1007, 1084, 1136, 1148, 1196, 1251, 1304, 1390, 1402, 1459, 1462, 1490, 1656, 1670, 1673, 3040, 3122, 3149, 3352, 3514, 3532, 3559, 3581, 3632], "permittivity_that_each_adds": [0.03, 0.02, 0.18, 0.12, 0.11, 0.3, 0.09, 0.02, 0.03, 0.02, 0.08, 0.01, 0.06, 0.01, 0.01, 0.02, 0.01, 0.01, 0.0, 0.07, 0.02, 0.15, 0.0, 0.01, 0.0, 0.05, 0.01, 0.05, 0.02, 0.02, 0.01, 0.0, 0.01, 0.0, 0.0, 0.0, 0.0, 0.01, 0.0, 0.01, 0.01, 0.0, 0.0, 0.0, 0.0, 0.01, 0.01, 0.01, 0.0, 0.0, 0.0, 0.01, 0.0, 0.01, 0.0, 0.01, 0.0], "other_optical_frequencies_cm-1": [59, 74, 83, 86, 106, 109, 113, 123, 148, 157, 168, 176, 178, 197, 210, 237, 241, 253, 264, 281, 285, 292, 387, 439, 472, 487, 541, 571, 624, 632, 656, 698, 707, 729, 733, 781, 1007, 1085, 1136, 1143, 1201, 1255, 1306, 1389, 1399, 1454, 1479, 1509, 1654, 1666, 1680, 3043, 3126, 3148, 3360, 3514, 3530, 3564, 3583, 3632], "highest_polar_longitudinal_frequency_cm-1": 3640}, "ground_state": {"method": "r²SCAN+rVV10", "program": "dft", "energy_above_hull_meV_per_atom": 165, "magnetic_order": "none"}, "notes_on_the_results": {"notes": ["Of the 1.66 that the ions add to the mean permittivity, 0.30 comes from the vibration at 134 cm⁻¹ (kinetic energy 33% Na, 21% N, 20% O and 19% S), 0.18 from that at 91 cm⁻¹ (70% O and 12% Na) and 0.15 from that at 466 cm⁻¹ (87% H). The polar vibrations' mean frequency, weighted by what each adds and taken over inverse squares, is 154 cm⁻¹. That leaves out those under 91 cm⁻¹, which together add only 0.06.", "The lowest optical vibration's kinetic energy is 52% N, 20% C and 11% S, and the highest one's 94% H.", "The structure's symmetry forbids piezoelectricity.", "The remaining notes are on the crystal's structure and ground state.", "Its volume ends 7% smaller than in the measured structure from which it began. The calculation leaves out thermal and zero-point expansion."], "on_the_method": {"known_error": "In our tests against measurements, in r²SCAN, electronic permittivities of main-group and closed-shell compounds were typically 4% too high (65 crystals), and static ones under 20 were 4% off (85, mostly measured at room temperature), but no tested crystal was molecular or hydrogen-bonded."}}, "run_times": {"this_property": ["r²SCAN+rVV10 finite-difference Γ-point phonons with their ground state (40 atoms, 30 k-points): 15 min on 16 vCPUs (Intel Xeon).", "r²SCAN DFPT permittivity and Born charges with their ground state (40 atoms, 30 k-points, further k-points of its own for the field's response): 24 s on 16 vCPUs (Intel Xeon).", "Together these used 4.1 vCPU-hours."]}}